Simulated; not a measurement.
{"property": "binding of a point defect to a dislocation", "host": "GaP", "host_structure": "zinc-blende", "dislocation": "30° Shockley partial", "burgers_vector": "1/6⟨112⟩, 2.23 Å long", "line": "⟨110⟩", "glide_plane": "{111}", "core": "P core", "form": "glide set, with its core atoms paired along the line", "defect": "N in place of P", "series": ["Substitutes for P, and its vacancy, at the 30° Shockley partial (P core) in GaP, by defect", "N in place of P at the dislocations of GaP, by dislocation"], "definition": "The defect's energy in the perfect crystal less that at its best place found at the core, each over the same cell without it, so that a positive value means attraction. The defect is defined by the atoms added and removed, and may take any shape. The main value has the Fermi level at the middle of each method's own gap, and on each side the charge that HSE06 makes stable there, among those found. The cores' own bands keep their filling.", "cell": "A periodic cell of 576 atoms, 15.4 Å long along the line, has two straight dislocations of opposite sign, joined by a ribbon of intrinsic stacking fault. Each lies 19 Å from the nearest other, and the cell was strained to cancel its mean stress, except along the line. The two cores are chemically unlike, and can carry opposite charges, which shifts each one's electrostatic potential. One dislocation takes the defect.", "method": "Plane-wave PAW DFT in our DFT code, at 0 K, with no vibrations or spin–orbit coupling. Every run has a cutoff of 330 eV (the middle of its fade, and below the program's default for many elements) and Gaussian smearing of 0.01 eV. r²SCAN relaxed the structures, at its own lattice. The values in HSE06 and a dielectric-dependent r²SCAN hybrid (10.7% exact exchange, which is 1/ε∞ in r²SCAN) are single points on those. Each supercell's energy follows our DFT code's search for lower electronic states, magnetic ones included. The reference is a perfect supercell of 576 atoms with the same length along the line. Forces are under 0.02 eV/Å, at the k-point (¼, ¼, ¼). Charged cells have Kumagai and Oba's correction, with r²SCAN's static permittivity (a mean of 11.4), and the two cells are aligned by the potential at the atoms farthest from the cores. A charge counts only where our own test finds its carriers bound to the defect, and not spread through the cell or along a core. A carrier that only a hybrid's own relaxation would trap is missed.", "search": "At the core the learned potential PET-MAD made 62 relaxations, from unlike sites and from random leaps. At each charge of the main search another learned potential relaxed 42 starts. DFT relaxed 22 structures: the lowest of those and some sites picked for their strain or bonding, and at other charges its own lowest and some with a bond opened. The perfect crystal was searched likewise, with 5 in DFT.", "known_errors": "This kind of calculation missed its small check against measurements. In Si, r²SCAN binds neutral O 44% and neutral B 90% more strongly than measured, and neutral Au 53% more weakly, though measurements average over sites. A weaker check of sites, mostly against images of nitride alloys, passed with 9 of 10: in eight cases in GaN, AlN and diamond (four from one experiment) r²SCAN puts the solute on the observed side of the core, as its size alone would, and in GaN it picks the dislocation that gathers more Al, but not the one that gathers more Mg. Binding energies in other hosts, and the charge levels, are unchecked. In 15 repeats, a cell with 1.8 times the atoms changed r²SCAN's binding by 0.025 eV (3%) on average, and by up to 0.08 eV (20%) for a charged dopant in GaAs. In 5, a longer line changed it by 0.016 eV (1%) on average. In 29 random cases, two searches from different seeds, one twice as wide and neither with exchanges of atoms, gave main values within 0.05 eV in 25. For a vacancy and an interstitial in SiC they differed by 0.6 and 0.7 eV (19 and 66%). In 6 cases the energy at some charge differed by over 0.1 eV, so the other charges and the levels are less sure. On 67 bindings in 14 semiconductors, r²SCAN in VASP differed by 0.024 eV (2%) on average, and at most by 0.18 eV (43%), for Cu in InP. That leaves out five in which VASP ended in another spin state, and those in which it gave no value. In 58 tests of r²SCAN, PBEsol and RPBE on small cells, these settings gave forces within 0.5% of those at 600 eV with the default cores.", "doubts": ["A charged defect's binding here includes the electrostatic potential of a charged line, which depends on the distance to the other core, and in a real crystal on its screening."], "charge": {"at_the_core": -2, "in_the_perfect_crystal": 0}, "binding_energy_eV": {"r²SCAN": 0.88, "HSE06": 0.61, "dielectric-dependent r²SCAN hybrid": 0.85}, "agreement": "All find attraction. They span 0.27 eV, or 35% of their mean size.", "by_charge": {"+2": {"r²SCAN at the core": "changes the other dislocation's bonds, probably by passing carriers to it", "r²SCAN in the perfect crystal": "leaves holes in a band"}, "0": {"r²SCAN at the core": "4 Ga at 2.01–2.05 Å, 0.0 μB", "r²SCAN in the perfect crystal": "4 Ga at 2.05–2.06 Å, 0.0 μB", "binding_eV": {"r²SCAN": 0.59, "HSE06": 0.6}}, "−1": {"r²SCAN at the core": "3 Ga at 1.89–1.90 Å, 1.0 μB", "r²SCAN in the perfect crystal": "4 Ga at 2.04–2.05 Å, 1.0 μB", "binding_eV": {"r²SCAN": 1.32}}, "−2": {"r²SCAN at the core": "3 Ga at 1.89–1.90 Å, 0.0 μB", "r²SCAN in the perfect crystal": "4 Ga at 2.04–2.05 Å, 0.0 μB, and metastable, as freeing carriers to a band gains 0.22 eV"}}, "charge_levels": {"about": "Transitions between the charges that count, in eV above the perfect crystal's valence edge, so with no shallow, hydrogen-like ones. HSE06 has only the charges that r²SCAN makes stable, or nearly so, in or near its gap, at the core or in the crystal. The core's are given only within the window in which the clean core stays neutral, as judged by the clean array's bands and by opening a bond to trap two carriers.", "r²SCAN": {"crystal's_gap": 1.85, "in_the_perfect_crystal": "none found", "window": [0.29, 1.0], "at_the_core": {"0/−2": 0.78}, "binding_eV_with_the_Fermi_level_at_the_window's_ends": [0.59, 1.03]}, "HSE06": {"crystal's_gap": 2.23, "in_the_perfect_crystal": "none found", "window": [0.36, 1.34], "at_the_core": {"0/−2": 1.11}, "binding_eV_with_the_Fermi_level_at_the_window's_ends": [0.6, 1.06]}}, "by_place": {"about": "r²SCAN's binding at each unlike place that it relaxed, with the charge 0 there and in the perfect crystal. It leaves out 2 where the defect didn't hold that charge or the other dislocation changed, which may be lower.", "columns": ["x from the core's middle (Å)", "y", "the clean site's volume (% over the crystal's)", "nearest atoms", "binding (eV)"], "rows": [[0.9, -3.9, -5.2, "4 Ga at 2.01–2.05 Å", 0.59], [3.1, -0.6, -4.4, "4 Ga at 2.01–2.06 Å", 0.37], [-3.4, -0.6, -4.1, "4 Ga at 2.00–2.07 Å", 0.37], [9.4, 8.8, 0.0, "4 Ga at 2.05–2.06 Å", -0.01, "between the dislocations"], [-0.5, -1.0, 0.5, "1 P + 2 Ga at 1.73–2.00 Å", -0.33], [-1.9, 2.5, 6.4, "4 Ga at 2.07–2.10 Å", -0.46]]}, "structures_in_r²SCAN": {"about": "Of the main states. Atoms are given in Å from the guest, with z along the line, and at the core y normal to {111}. The crystal's nearest neighbours are 2.36 Å apart. A Löwdin charge depends on its basis, and suits only a comparison of the two places.", "clean_core": {"period_ang": 7.71, "in_7.71_ang_of_line": {"rings_of_3_4_5_or_7_atoms": {"5": 3}, "atoms_without_their_four_usual_neighbours": {"P bonded to 3 Ga and 1 P": 2}}, "shortest_and_longest_bonds_ang": {"Ga–P": [2.31, 2.46], "P–P": [2.26, 2.26]}, "least_and_greatest_bond_angle_deg": [90, 126]}, "at_the_core": {"ang_from_the_core's_middle": 0.8, "side": "the extra half-plane's (compressed)", "clean_site's_Voronoi_volume_percent_over_the_crystal's": 1.3, "clean_site's_neighbours": {"Ga": 3, "P": 1}, "electron's_potential_energy_at_the_clean_site_over_the_far_atoms'_eV": -0.72, "nearest_atoms": "3 Ga at 1.89–1.90 Å", "ang_off_its_site": 0.81, "host_atoms_that_moved_over_0.3_bonds": 1, "Lowdin_charge_e": -0.82, "moment_added_to_the_cell_muB": 0.0, "charge_correction_eV": 0.26, "atoms": ["N 0.00 0.00 0.00", "Ga -1.65 0.85 0.33", "Ga 1.66 0.83 -0.35", "Ga -0.02 -1.90 -0.01", "P 3.01 0.19 1.58", "P -3.02 0.19 -1.57", "P 1.02 -2.89 1.90", "P 1.03 -2.88 -1.96", "P -2.17 -2.92 0.17", "P -1.65 3.26 0.74", "P 1.71 3.22 -0.79", "P -2.99 0.20 2.25", "P 3.03 0.21 -2.26", "Ga -1.91 0.95 -3.51", "Ga 1.98 0.94 3.59", "Ga 0.58 4.07 1.06"]}, "in_the_perfect_crystal": {"nearest_atoms": "4 Ga at 2.05–2.06 Å", "ang_off_its_site": 0.0, "host_atoms_that_moved_over_0.3_bonds": 0, "Lowdin_charge_e": -0.72, "moment_added_to_the_cell_muB": 0.0, "relaxation_volume_from_the_cell's_pressure_ang3": -21.8, "atoms": ["N 0.00 0.00 0.00", "Ga 1.94 0.68 0.00", "Ga 0.00 -2.05 0.00", "Ga -0.97 0.68 1.68", "Ga -0.97 0.68 -1.68", "P 1.09 -3.07 -1.89", "P 1.09 -3.07 1.89", "P 3.26 0.00 1.89", "P 3.26 0.00 -1.89", "P -3.26 0.00 1.88", "P -3.26 0.00 -1.88", "P -1.08 3.07 1.88", "P -1.08 3.07 -1.88", "P -2.17 -3.07 0.00", "P 2.17 3.07 0.00", "P 0.00 0.00 3.78", "P 0.00 0.00 -3.78"]}}, "run_times": ["r²SCAN relaxation of the host alone in the dipole's cell, with a search for lower electronic states, in our DFT code (576 atoms): 46 s on one H200.", "a search of a defect's sites and shapes, with the learned potential PET-MAD, 2 runs (576 atoms): 148 to 265 s each on 16 vCPUs (AMD EPYC, Intel Xeon).", "r²SCAN relaxation of the defect in the dipole's cell, with a search for lower electronic states, in our DFT code, 22 runs (576 atoms): 43 to 127 s each on one H100.", "relaxations with a learned potential, and not DFT, 8 runs (576 atoms): 5 to 10 s each on one shared H100.", "r²SCAN relaxation of the host after the guest has left, in the dipole's cell, with a search for lower electronic states, in our DFT code, 3 runs (576 atoms): 55 to 65 s each on one H100.", "HSE06 single point of the defect in the dipole's cell, with a search for lower electronic states, in our DFT code, 2 runs (576 atoms): 91 to 101 s each on one H100.", "HSE06 single point of the host alone in the dipole's cell, with a search for lower electronic states, in our DFT code (576 atoms): 86 s on one H100.", "r²SCAN relaxation of carriers that the clean core traps, in the dipole's cell, with a search for lower electronic states, in our DFT code, 2 runs (576 atoms): 45 to 58 s each on one H200.", "HSE06 single point of carriers that the clean core traps, in the dipole's cell, with a search for lower electronic states, in our DFT code (576 atoms): 82 s on one H200.", "dielectric-dependent r²SCAN hybrid single point of the defect in the dipole's cell, with a search for lower electronic states, in our DFT code (576 atoms): 122 s on one H100.", "dielectric-dependent r²SCAN hybrid single point of the host alone in the dipole's cell, with a search for lower electronic states, in our DFT code (576 atoms): 116 s on one H200.", "r²SCAN relaxation of the host alone in the perfect supercell, with a search for lower electronic states, in our DFT code (576 atoms): 35 s on one H200.", "r²SCAN relaxation of the defect in the perfect supercell, with a search for lower electronic states, in our DFT code, 5 runs (576 atoms): 45 to 160 s each on one H100.", "HSE06 single point of the defect in the perfect supercell, with a search for lower electronic states, in our DFT code, 3 runs (576 atoms): 93 to 228 s each on one H100.", "HSE06 single point of the host alone in the perfect supercell, with a search for lower electronic states, in our DFT code (576 atoms): 79 s on one H200.", "dielectric-dependent r²SCAN hybrid single point of the defect in the perfect supercell, with a search for lower electronic states, in our DFT code (576 atoms): 127 s on one H100.", "dielectric-dependent r²SCAN hybrid single point of the host alone in the perfect supercell, with a search for lower electronic states, in our DFT code (576 atoms): 112 s on one H200."]}